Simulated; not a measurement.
{"formula": "ScZnAlSn", "space_group": "Pmmm", "property": "plasma frequency and Fermi velocity", "method": {"name": "r²SCAN", "program": "The DFT code and BoltzTraP2 26.3.1", "known_error": "In our tests on 28 metals, its plasma frequencies missed the measured ones by 13% in the median and were mostly too high, most of all in the magnets Fe and FeSn, at 1.7 and 2.6 times the measured."}, "notes": ["BoltzTraP2 interpolated the bands from 432 irreducible k-points. The sums over the Fermi surface are at 300 K, without spin–orbit coupling. The plasma frequency is Drude's, unscreened. All electrons are taken to have one mean free path λ, which isn't calculated. Correlations that make electrons heavier are left out.", "The remaining notes are on the crystal's structure and ground state.", "r²SCAN puts grey tin, the reference for Sn, about 0.1 eV per atom too far below white tin, the metal (against the real difference in Mehl et al., arXiv:2010.07168). So a metal's formation energy can be about 0.1 eV too high for each Sn atom, as our fit to measured intermetallics also finds, with a wide scatter. That changes its energy above the hull only where elemental Sn is a competing phase."], "values": {"plasma_frequency_eV": 5.97, "rms_fermi_velocity_1e5_m_per_s": 8.08, "resistivity_times_mean_free_path_1e-16_ohm_m2": 12.3, "lowest_plasma_frequency_eV": 5.74, "highest_plasma_frequency_eV": 6.21, "resistivity_times_mean_free_path_along_best_axis_1e-16_ohm_m2": 10.8, "resistivity_times_mean_free_path_along_worst_axis_1e-16_ohm_m2": 13.6}, "structure": {"cell": {"a": 4.18, "b": 4.207, "c": 4.229}, "sites": [["Sc", "1a", 0, 0, 0], ["Zn", "1g", 0, 0.5, 0.5], ["Al", "1f", 0.5, 0.5, 0], ["Sn", "1d", 0.5, 0, 0.5]], "relaxed_in": "r²SCAN", "starting_structure": "a calculated one from the Alexandria database"}, "ground_state": {"method": "r²SCAN", "program": "dft", "energy_above_hull_meV_per_atom": 58, "magnetic_order": "none"}, "notes_on_the_results": {"notes": ["The plasma frequency is 6.21 eV along b, 5.95 along a and 5.74 along c, with a root mean square of 5.97. On their own k-mesh, these sums have 0.39 states per eV and atom at the Fermi level.", "The resistivity times λ is 10.8 × 10⁻¹⁶ Ω m² along b, 13.0 along a and 13.6 along c, with a harmonic mean of 12.3."]}, "run_times": {"this_property": ["r²SCAN single point with band energies, 3 runs (4 atoms, 588 k-points): from 10 s (bands at 175 k-points) to 13 s (bands at 432 k-points) on 4 vCPUs (AMD EPYC), summing to 35 s.", "BoltzTraP2, band interpolation and Boltzmann transport, 2 runs (4 atoms, 2 bands): 7 s (175 irreducible k-points) and 7 s (432 irreducible k-points) on 4 vCPUs (Intel Xeon).", "Together these used 3.3 vCPU-minutes."]}}